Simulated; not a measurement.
{"formula": "Y2Pd12As7", "space_group": "P-3", "property": "electric field gradients and quadrupole couplings", "method": {"name": "r²SCAN", "program": "dft", "known_error": "In our tests on 74 crystals, 83 quadrupole couplings of various elements lay typically 10% from the measured ones, and within 25% four times in five, though small ones can be far off."}, "notes": ["The gradients are for atoms at rest. Vzz is the tensor's principal value of largest size. A coupling is the size of eQVzz/h, for the isotope's tabulated quadrupole moment Q (Stone, IAEA, INDC(NDS)-0833, 2021). A site's number counts its element's sites in the structure's order."], "caution": "Some of these results are doubtful; see the notes after them.", "structure": {"cell": {"a": 10.047, "c": 4.051}, "sites": [["Y", "2d", "1/3", "2/3", 0.2524], ["Pd", "6g", 0.0621, 0.4396, 0.7508], ["Pd", "6g", 0.1107, 0.2527, 0.271], ["As", "1a", 0, 0, 0], ["As", "6g", 0.1192, 0.7066, 0.7554]], "relaxed_in": "r²SCAN", "starting_structure": "a calculated one from the Alexandria database"}, "values": {"sites": {"Y": {"Vzz_1e21_V_per_m2": -0.8, "asymmetry": 0.0}, "Pd1": {"Vzz_1e21_V_per_m2": null}, "Pd2": {"Vzz_1e21_V_per_m2": null}, "As1": {"Vzz_1e21_V_per_m2": 7.09, "asymmetry": 0.0, "Vzz_axis": "along c", "isotope": "75As", "quadrupole_coupling_size_MHz": 53.3, "highest_NQR_line_MHz": 26.7}, "As2": {"Vzz_1e21_V_per_m2": 2.91, "asymmetry": 0.5, "Vzz_axis": "at 28° to its shortest bond (to Pd)", "isotope": "75As", "quadrupole_coupling_size_MHz": 21.9, "highest_NQR_line_MHz": 11.4}}}, "ground_state": {"method": "r²SCAN", "program": "dft", "energy_above_hull_meV_per_atom": 10, "magnetic_order": "none"}, "notes_on_the_results": {"notes": ["In 10²¹ V/m², Vzz comes out as +2.55 (asymmetry 0.15) at Pd1 and +2.57 (asymmetry 0.28) at Pd2. That isn't given as a value, since it's what is left of large parts that cancel, on which our codes have disagreed.", "By Löwdin's projections, As1's p orbital along the axis of Vzz holds 1.11 electrons, and the two across it 1.16 each on average; As2's p orbital along the axis of Vzz holds 1.20 electrons, and the two across it 1.26 each on average. These counts move charge from anions to cations, so they compare only between sites with like neighbours, and to about 0.03 electron. In our tests an imbalance of under 0.2 electron followed the gradient poorly.", "At Y, a coarser mesh of k-points may change the gradient by up to a quarter, or by 0.04 × 10²¹ V/m² where it is small."]}, "run_times": {"this_property": ["r²SCAN single point with electric field gradients, 2 runs (21 atoms): 41 s (300 k-points) and 56 s (648 k-points) on 16 vCPUs (Intel Xeon).", "r²SCAN single point (21 atoms, 300 k-points): 31 s on 16 vCPUs (Intel Xeon).", "Together these used 34 vCPU-minutes."]}}